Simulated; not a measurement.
{"formula": "Tl3CeSm2S6", "space_group": "C2/m", "property": "magnetic ground state among collinear orders", "method": {"name": "r²SCAN+rVV10", "program": "our DFT code", "known_error": "On compounds of Ce, Yb and the actinides in our tests, it told rightly whether a magnet has a net moment or is an antiferromagnet in 29 of 41, and gave moments to 30 of 43 that have no magnetic order. Its competing phases and elements may have used any of our builds. Put on one zero, their energies agreed within 0.13 meV per atom in nine of ten, but about one magnetic run in fifty ended in another state."}, "notes": ["The moments are spins alone, and a site's is that within a sphere whose radius is about 0.4 of its atom's shortest bond.", "Sm is calculated as trivalent, with its 4f electrons held in the core, so their moment and levels are left out. Its PAW file is pslibrary's, regenerated with an added f projector that was set by agreement with VASP.", "r²SCAN leaves the 4f electron of trivalent Ce at the Fermi level, which can make an insulator a metal. A partly filled 4f shell has several states in r²SCAN, and a calculation can end in one that is up to 0.1 eV per atom above the lowest. Sm's empty 4f level may really lie below the conduction band, and narrow the gap.", "The ground state leaves out spin–orbit coupling, which may narrow or close its gap.", "The moment on Ce is the spin alone, without the orbital moment, which opposes the spin and is usually larger."], "caution": "Some of these results are doubtful; see the notes after them.", "structure": {"cell": {"a": 7.137, "b": 12.357, "c": 7.793, "beta": 107.76}, "sites": [["Tl", "2a", 0, 0, 0], ["Tl", "4g", 0, 0.3338, 0], ["Ce", "2d", 0, 0.5, 0.5], ["Sm", "4h", 0, 0.1666, 0.5], ["S", "4i", 0.2301, 0, 0.7044], ["S", "8j", 0.2376, 0.3309, 0.7056]], "relaxed_in": "r²SCAN+rVV10", "starting_structure": "a calculated one from the Alexandria database"}, "values": {"magnetic_order_without_the_4f_moments_of_Sm": "ferromagnetic", "kind_of_order_is_decided_in_this_method": false, "net_moment_without_the_4f_moments_of_Sm_μB_per_formula_unit": 1.0, "magnetisation_without_the_4f_moments_of_Sm_T": 0.036, "site_moments_without_the_4f_moments_of_Sm_μB": {"Ce": 0.99}, "list_of_orders": [{"order": "spins opposed in none of the Ce–Ce pairs at 7.13 Å and all at 7.79 Å", "energy_meV_per_magnetic_atom": 0.0}, {"order": "parallel spins", "energy_meV_per_magnetic_atom": 0}, {"order": "spins opposed in 2/3 of the Ce–Ce pairs at 7.13 Å and all at 7.79 Å", "energy_meV_per_magnetic_atom": 0.7}, {"order": "spins opposed in 2/3 of the Ce–Ce pairs at 7.13 Å and none at 7.79 Å", "energy_meV_per_magnetic_atom": 0.8}]}, "ground_state": {"method": "r²SCAN+rVV10", "program": "our DFT code", "energy_above_hull_meV_per_atom": 0}, "notes_on_the_results": {"notes": ["The values with spin–orbit coupling rest on a further run, with no atom moved and the spins started along c. All the others leave it out. That run, and the one without it on the same k-points, are VASP's in r²SCAN, since our DFT code can't add it with our PAW files that hold 4f electrons in the core. VASP's hold them there too. A small change in Ce's spin doesn't show that the coupling matters little.", "By their coarse meshes of k-points, the list's energies can be several meV off.", "The magnetic order is undecided, since the lowest states are too close to rank with confidence. One of them has opposed spins and no net moment, and the values are for another.", "This is the lowest state found from seven collinear starts. The list's distances and energies, per Ce, are from rougher runs with fewer k-points, on the structure relaxed from parallel spins. With the two compared states relaxed and with the full k-points, the best other state lies within 0.1 meV per Ce of it. The list leaves out the state without moments, which lies at +646.", "A further run in VASP shows that spin–orbit coupling may open, close or invert a gap in the ground state.", "Beside the open 4f shell of trivalent Ce, the gap in r²SCAN+rVV10 usually opens at the 4f levels, and one of this size was typically a third of HSE06's in our tests."]}}